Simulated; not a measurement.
{"formula": "Zr2PN", "space_group": "P6_3/mmc", "property": "electric field gradients and quadrupole couplings", "method": {"name": "r²SCAN", "program": "dft", "known_error": "In our tests on 74 crystals, 83 quadrupole couplings of various elements lay typically 10% from the measured ones, and within 25% four times in five, though small ones can be far off."}, "notes": ["The gradients are for atoms at rest. Vzz is the tensor's principal value of largest size. A coupling is the size of eQVzz/h, for the isotope's tabulated quadrupole moment Q (Stone, IAEA, INDC(NDS)-0833, 2021)."], "caution": "Some of these results are doubtful; see the notes after them.", "values": {"sites": {"Zr": {"Vzz_1e21_V_per_m2": -1.1, "asymmetry": 0.0, "isotope": "91Zr", "quadrupole_coupling_size_MHz": 4.67, "highest_NQR_line_MHz": 1.4}, "P": {"Vzz_1e21_V_per_m2": -0.35, "asymmetry": 0.0}, "N": {"Vzz_1e21_V_per_m2": -0.04, "asymmetry": 0.0, "Vzz_axis": "along c", "isotope": "14N", "quadrupole_coupling_size_MHz": 0.02, "highest_NQR_line_MHz": 0.015}}}, "structure": {"cell": {"a": 3.419, "c": 11.99}, "sites": [["Zr", "4f", "1/3", "2/3", 0.602], ["P", "2c", "1/3", "2/3", 0.25], ["N", "2a", 0, 0, 0]], "relaxed_in": "r²SCAN", "starting_structure": "a calculated one from the Open Quantum Materials Database"}, "ground_state": {"method": "r²SCAN", "program": "dft", "energy_above_hull_meV_per_atom": 101, "magnetic_order": "none"}, "notes_on_the_results": {"notes": ["By Löwdin's projections, N's p orbital along the axis of Vzz holds 1.40 electrons, and the two across it 1.40 each on average. These counts move charge from anions to cations, so they compare only between sites with like neighbours, and to about 0.03 electron. In our tests an imbalance of under 0.2 electron followed the gradient poorly.", "At Zr and P, a coarser mesh of k-points may change the gradient by up to a quarter, or by 0.04 × 10²¹ V/m² where it is small."]}, "run_times": {"this_property": ["r²SCAN single point with electric field gradients (8 atoms, 4,032 k-points): 7 s on 16 vCPUs (AMD EPYC).", "r²SCAN single point with electric field gradients (8 atoms, 2,166 k-points): 22 s on 4 vCPUs (Intel Xeon).", "r²SCAN single point (8 atoms, 1,125 k-points): 9 s on 4 vCPUs (AMD EPYC).", "Together these used 3.9 vCPU-minutes."]}}